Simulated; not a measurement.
{"formula": "Ba2GeSb4S10", "space_group": "P4_2/mbc", "property": "refractive index and optical absorption", "method": {"name": "r²SCAN+rVV10 by independent particles, moved to HSE06's gap, without excitons, local fields, phonons or spin–orbit coupling", "program": "dft", "known_error": "In our tests on 54 crystals with direct gaps over 1.2 eV, it missed the refractive index measured below the gap by 3% on average, while Abbe numbers were about a quarter too high, and absorption near the edge was often only half the measured."}, "notes": ["If p, d or f levels of Sb form a band edge, spin–orbit coupling mixes them, which can brighten a weak or forbidden transition, though not one that parity forbids.", "The onsets share the error of HSE06's gap. In our tests on 150 semiconductors to which it gave 1 to 4 eV, HSE06 missed the measured gap by 0.3 eV on average, and was up to about 1 eV too narrow in ionic ones.", "The remaining notes are on the crystal's structure and ground state.", "The gap in r²SCAN+rVV10 is typically 20 to 30% too narrow, by our tests."], "values": {"refractive_index_at_long_wavelengths": 2.73, "electronic_permittivity": 7.44, "refractive_index_at_589_nm": 3.01, "refractive_index_at_589_nm_by_polarisation": {"across c": 2.96, "along c": 3.13}, "birefringence_at_long_wavelengths": 0.122, "birefringence_at_589_nm": 0.169, "abbe_number": null, "onset_of_direct_absorption_at_1_per_μm_eV": 2.43, "onset_above_band_gap_eV": 0.58, "onset_of_direct_absorption_at_10_per_μm_eV": 3.16, "direct_absorption_at_589_nm_per_μm": 0, "efficiency_of_an_ideal_solar_cell_0.5_μm_thick_by_direct_absorption_percent": 10.4}, "structure": {"cell": {"a": 11.393, "c": 13.569}, "sites": [["Ba", "8g", 0.2334, 0.7334, 0.25], ["Ge", "4b", 0, 0, 0.25], ["Sb", "8h", 0.039, 0.845, 0], ["Sb", "8h", 0.1309, 0.4126, 0], ["S", "8h", 0.2306, 0.7437, 0], ["S", "16i", 0.0192, 0.1531, 0.3492], ["S", "16i", 0.021, 0.3185, 0.1335]], "relaxed_in": "r²SCAN+rVV10", "starting_structure": "a measured one from the Crystallography Open Database"}, "ground_state": {"method": "r²SCAN+rVV10", "program": "dft", "energy_above_hull_meV_per_atom": 0, "magnetic_order": "none"}, "notes_on_the_results": {"notes": ["Every transition is moved up by 0.44 eV, which makes the least direct gap 1.85 eV, as in HSE06. That is also its band gap.", "The transition across r²SCAN+rVV10's least direct gap, at Γ, is forbidden or nearly so: its Kane energy 2|p|²/m is under 0.01 eV. The first transition at that point whose mean Kane energy is 1 eV or more lies 1.13 eV higher.", "Direct absorption that is under 1 per μm, but can still matter in a thick piece, begins at the least direct gap of 1.85 eV.", "The polarisations' onsets lie close together: their spread, from where one reaches 1 per μm to where all do, is 0.04 eV.", "Up to 9 eV, the mean ε₂, smoothed by 0.1 eV, has a peak of 12 at 4.4 eV.", "The mean index rises by 0.3300 from 656 to 486 nm, for an Abbe number of 6.1, which doesn't count, since the crystal absorbs at or near those wavelengths.", "Sunlight (AM1.5G) offers 18.2 mA/cm² above the band gap of 1.85 eV, of which a film 500 nm thick on a mirror, with no reflection at its front, absorbs 7.4. With only the radiative loss of a perfect absorber with that gap, a film's efficiency would be 10.4%."]}, "run_times": {"this_property": ["HSE06 single point with band energies (68 atoms, 2 k-points, bands at 4 k-points): 64 s on 32 vCPUs (AMD EPYC).", "r²SCAN+rVV10 single point with independent-particle optics (68 atoms, 18 k-points, 663 bands, k·p interpolation between the k-points): 2.6 min on 16 vCPUs (AMD EPYC).", "r²SCAN+rVV10 single point with independent-particle optics (68 atoms, 18 k-points, 1 k-point for the optics, 141 empty bands): 89 s on 16 vCPUs (AMD EPYC).", "Together these used 99 vCPU-minutes."]}}